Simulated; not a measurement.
{"material": "amorphous Sn₅₂Ga₄₀Al₈ oxide", "family": "amorphous oxide semiconductors", "design": {"base": "Sn", "second": "Ga", "second_percent": 40, "third": "Al", "third_percent": 8, "fourth": null, "fourth_percent": 0}, "nominal_atomic_percent": {"Al": 2.9, "Ga": 14.49, "O": 63.77, "Sn": 18.84}, "method": "The learned potential PET-MAD-S 1.6 cooled 6 melts of about 101 atoms (starting temperature 3200 to 3500 K) at 71 to 78 K/ps, with its pressure corrected to DFT's, to 45% of their starting temperature, and then to 300 K in a few ps. r²SCAN+rVV10 then relaxed each glass's atoms and volume at 0 K. Springs kept the hot anions from pairing. So fast a quench leaves more disorder than a real glass has, and the composition may really crystallise or unmix. VASP then calculated the cells in r²SCAN+rVV10 at one k-point, without spin. A cell counts as relaxed if no force is over 0.15 eV/Å. A learned potential proposes how the ions follow a strain or a field, and directions in which it slides are pinned. That can leave one cell's modulus a fifth too high. The moduli are Voigt's averages, an upper bound. Neighbours are counted within 1.32 times the cation's usual distance to its three nearest anions, and their means are over the cations. The mean bond length averages each kind of bond's median. The formation energy is from the elements' crystals and molecules, whose runs had their own cutoff and k-meshes, with no correction. The electrons' responses are plain r²SCAN's. ε∞ is from our DFT code, by perturbation theory on a 3×3×3 mesh, with the cells as VASP had relaxed them. The ions' part of κ is VASP's, with Born charges from a finite field at one k-point. The spectrum is VASP's, of independent electrons on a 3×3×3 mesh, with the empty bands raised by HSE06's shift. Tauc's line is fitted where α is 30,000 to 200,000 per cm, and no gap is given where it ends well below the cells' lowest transitions. The index is at 633 nm, from our DFT code's ε∞, with that spectrum's dispersion.", "check_against_measurements": {"summary": "Against measurements on dense films and bulk glasses of oxides and oxynitrides, this method's mean error, and its root-mean-square error in a change, were: density 1% low and 5% (45 cases); Young's modulus 18% low and 21% (29 cases); index 1% high and 3% (34 cases); dielectric constant κ 3% low and 37% (76 cases); Tauc gap 13% low and 23% (31 cases, and 1 with no value). Over amorphous materials of all sorts, they were 1% high and 2% for 50 bond lengths, and 1% high and 13% for 53 coordination numbers. No formation energy or thermal conductivity was compared. Those cases had ε∞ from VASP's finite field at one k-point, so the index and κ with our DFT code's ε∞ haven't been compared with measurements.", "properties": {"density": {"bar": "met", "least_change_taken_as_resolved": "12%"}, "Young's modulus": {"bar": "missed, with an error in a change of 21% (23% among films), against a bar of 11% and 64% for predicting no change", "least_change_taken_as_resolved": "26%"}, "refractive index": {"bar": "missed, with an error in a change of 4.1% among films, against a bar of 3.5% and 19% for predicting no change", "least_change_taken_as_resolved": "7%"}, "dielectric constant κ": {"bar": "missed, with an error in a change of 37% (45% among films), against a bar of 15% and 90% for predicting no change", "least_change_taken_as_resolved": "57%"}, "mean bond length": {"bar": "missed, with an error in a change of 2.7% among films, against a bar of 2% and 22% for predicting no change", "least_change_taken_as_resolved": "4%"}, "mean coordination number": {"bar": "missed, with an error in a change of 13% (15% among films), against a bar of 10% and 69% for predicting no change", "least_change_taken_as_resolved": "17%"}}}, "density_g_per_cm3": {"mean": 5.955, "standard_error": 0.074, "cells": 6}, "youngs_modulus_gpa": {"mean": 134.353, "standard_error": 4.847, "cells": 6}, "refractive_index": {"mean": 2.042, "standard_error": 0.012, "cells": 4}, "static_dielectric_constant": {"mean": 12.78, "standard_error": 0.38, "cells": 4}, "mean_coordination": {"mean": 5.332, "standard_error": 0.036, "cells": 6}, "mean_bond_length_angstrom": {"mean": 1.992, "standard_error": 0.003, "cells": 6}, "formation_energy_ev_per_atom": {"mean": -1.944, "standard_error": 0.006, "cells": 6}, "reuss_lower_bound_on_youngs_modulus_gpa": 125.379, "neighbours": {"Al": {"O": {"number": 4.778, "median_distance_angstrom": 1.82}}, "Ga": {"O": {"number": 4.75, "median_distance_angstrom": 1.912}}, "O": {"Al": {"number": 0.222, "median_distance_angstrom": 1.82}, "Ga": {"number": 1.08, "median_distance_angstrom": 1.912}, "Sn": {"number": 1.729, "median_distance_angstrom": 2.064}}, "Sn": {"O": {"number": 5.868, "median_distance_angstrom": 2.064}}}, "notes_on_the_results": {"remarks": ["HSE06's highest filled and lowest empty levels at Γ, which may be a defect's, lie 2.43, 2.78, 2.58, 2.56 eV apart in the cells. It puts the six levels on each side of the gap 1.15 eV further apart, on average, than r²SCAN does.", "No Tauc gap is given, since the fitted line ends below the cells' lowest transitions.", "The cells' own indices are 2.045, 2.047, 2.009, 2.068, and those cells' mean density is 6.008 g/cm³."]}, "run_times": ["r²SCAN response to a field in our DFT code, 4 runs (97 to 102 atoms): 28 to 34 s each on one H100."]}